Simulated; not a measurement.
{"formula": "Li2ScSbO", "space_group": "P4/mmm", "property": "Mössbauer parameters", "of": {"nucleus": "121Sb"}, "method": {"name": "r²SCAN", "program": "dft", "known_error": "In our tests its isomer shifts missed 16 measured ones by 0.5 mm/s on average, and its quadrupole couplings missed 83 measured ones of various elements, three of them Sb's, by 10% in the median."}, "notes": ["The parameters are for atoms at rest. Velocities are for the γ ray of 37.13 keV. The coupling is eQVzz, for the ground level's tabulated quadrupole moment Q of −543 mb (Stone, IAEA, INDC(NDS)-0833, 2021).", "The isomer shift is against InSb, from the density at the nucleus by a straight line that is fitted to the measured shifts of 16 sites. In our tests that line put InSb itself at +0.47 mm/s, and not at zero. How well it ranks similar crystals hasn't been tested.", "Spin–orbit coupling is left out, which can move the gradients at and beside Sb. In our tests it moved some heavy elements' by next to nothing, and Bi's in Bi₂Se₃ by over half."], "structure": {"cell": {"a": 4.193, "c": 4.246}, "sites": [["Li", "2e", 0, 0.5, 0.5], ["Sc", "1a", 0, 0, 0], ["Sb", "1c", 0.5, 0.5, 0], ["O", "1b", 0, 0, 0.5]], "relaxed_in": "r²SCAN", "starting_structure": "a calculated one from the Alexandria database"}, "values": {"sites": {"Sb": {"isomer_shift_mm_per_s": 1.77, "quadrupole_coupling_mm_per_s": 3.44, "Vzz_1e21_V_per_m2": -7.84, "asymmetry": 0, "Vzz_axis": "along c"}}}, "ground_state": {"method": "r²SCAN", "program": "dft", "energy_above_hull_meV_per_atom": 61, "magnetic_order": "none"}, "notes_on_the_results": {"notes": ["By Löwdin's projections, Sb's valence shell holds 1.58 s and 4.39 p electrons, of which the p orbital along the axis of Vzz holds 1.57 electrons, and the two across it 1.41 each on average. These counts move charge from anions to cations, so they compare only between sites with like neighbours, and to about 0.03 electron. In our tests an imbalance of under 0.2 electron followed the gradient poorly. In a few test crystals an s electron was worth about −19 mm/s of shift, and a p electron +1."]}, "run_times": {"this_property": ["r²SCAN single point with electric field gradients, 2 runs (5 atoms): 17 s (2,420 k-points) and 29 s (5,096 k-points) on 4 vCPUs (Intel Xeon).", "r²SCAN single point (5 atoms, 1,134 k-points): 12 s on 4 vCPUs (Intel Xeon).", "Together these used 3.9 vCPU-minutes."]}}